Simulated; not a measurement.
{"formula": "NH4Li2Be2F7", "space_group": "Pnma", "property": "refractive index and optical absorption", "method": {"name": "r²SCAN by independent particles, moved to HSE06's gap, without excitons, local fields, phonons or spin–orbit coupling", "program": "dft", "known_error": "In our tests on 54 crystals with direct gaps over 1.2 eV, it missed the refractive index measured below the gap by 3% on average, while Abbe numbers were about a quarter too high, and absorption near the edge was often only half the measured."}, "notes": ["The onsets rest on HSE06's gap, which is too narrow in such halides, and leave out excitons, which lower a real edge and so take back part of that error. In our tests on five, that gap lay from 1.5 eV under the measured edge of absorption to 0.3 above it.", "The remaining notes are on the crystal's structure and ground state.", "The gap in r²SCAN is typically 20 to 30% too narrow, by our tests."], "values": {"refractive_index_at_long_wavelengths": 1.35, "electronic_permittivity": 1.83, "refractive_index_at_589_nm": 1.36, "birefringence_at_long_wavelengths": 0.003, "birefringence_at_589_nm": 0.003, "abbe_number": 130, "onset_of_direct_absorption_at_1_per_μm_eV": 9.81, "onset_above_band_gap_eV": 0.2, "onset_of_direct_absorption_at_10_per_μm_eV": 10.37, "direct_absorption_at_589_nm_per_μm": 0, "efficiency_of_an_ideal_solar_cell_0.5_μm_thick_by_direct_absorption_percent": 0.0}, "structure": {"cell": {"a": 10.065, "b": 11.958, "c": 4.85}, "sites": [["Li", "8d", 0.1561, -0.0004, 0.1857], ["Be", "8d", 0.093, 0.1328, 0.6829], ["N", "4c", 0.3521, 0.25, 0.2377], ["H", "4c", 0.2506, 0.25, 0.2533], ["H", "4c", 0.3939, 0.25, 0.4303], ["H", "8d", 0.1165, 0.6814, 0.6302], ["F", "4c", 0.1487, 0.25, 0.7839], ["F", "8d", 0.0544, 0.6247, 0.2395], ["F", "8d", 0.1092, 0.1263, 0.3692], ["F", "8d", 0.1754, 0.0382, 0.8194]], "relaxed_in": "r²SCAN", "starting_structure": "a measured one from the Crystallography Open Database"}, "ground_state": {"method": "r²SCAN", "program": "dft", "energy_above_hull_meV_per_atom": 0, "magnetic_order": "none"}, "notes_on_the_results": {"notes": ["Every transition is moved up by 1.46 eV, which makes the least direct gap 9.62 eV, as in HSE06. That is also its band gap.", "The transition across r²SCAN's least direct gap, at Γ, is forbidden or nearly so: its Kane energy 2|p|²/m is under 0.01 eV. The first transition at that point whose mean Kane energy is 1 eV or more lies 0.15 eV higher.", "Some polarisation reaches 1 per μm at 9.77 eV, and at 9.89 eV all of them do, a spread of 0.12 eV. By axis, it is first reached at 9.77 eV along a, 9.80 eV along b and 9.89 eV along c.", "Up to 17 eV, the mean ε₂, smoothed by 0.1 eV, has a peak of 1.4 at 13.9 eV."]}, "run_times": {"this_property": ["HSE06 single point with band energies (64 atoms, 8 k-points, bands at 5 k-points): 32 s on 16 vCPUs (AMD EPYC).", "r²SCAN single point with independent-particle optics (64 atoms, 36 k-points, 18-point k-mesh for the optics, 309 bands, k·p interpolation between the k-points): 54 s on 16 vCPUs (AMD EPYC).", "r²SCAN single point with independent-particle optics (64 atoms, 36 k-points, 1 k-point for the optics, 123 empty bands): 20 s on 16 vCPUs (AMD EPYC).", "Together these used 28 vCPU-minutes."]}}